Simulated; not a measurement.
{"formula": "Cs4MnAs2Cl12", "space_group": "R-3m", "property": "effective masses", "method": {"name": "r²SCAN+U+rVV10 without spin–orbit coupling or phonons, as the bare bands' conductivity masses, averaged over each edge's carriers at 300 K", "program": "The DFT code and BoltzTraP2 26.3.1", "known_error": "We have no test on magnets, whose masses depend strongly on the functional and the U."}, "notes": ["A carrier's mass is the harmonic mean over directions.", "The distance to the next band is the least at one k-point, among the states within 0.1 eV of the edge.", "The masses are averaged over magnetic domains.", "The moments are held in their order, which a real crystal may have lost at 300 K. Another order, even of nearly the same energy, can halve or double a heavy mass.", "The calculated cell is nearly 4 copies of a smaller one. That folds the bands, so the next band can be the same one, brought from another wavevector.", "These masses can depend strongly on the U, and with the same U two codes differed by a quarter in one of our tests. Real carriers in such a crystal may hop as small polarons, which are left out.", "The remaining notes are on the crystal's structure and ground state.", "In our tests on five chlorides and bromides, the gap in r²SCAN with a U was up to 1.5 eV too narrow.", "r²SCAN+U+rVV10 can choose the wrong magnetic order, or give one to a crystal that really has none."], "caution": "The crystal's structure or ground state is in some doubt; see the notes after the results.", "structure": {"cell": {"a": 7.303, "c": 35.617}, "sites": [["Cs", "6c", 0, 0, 0.1222], ["Cs", "6c", 0, 0, 0.3728], ["Mn", "3a", 0, 0, 0], ["As", "6c", 0, 0, 0.2445], ["Cl", "18h", 0.1544, 0.8456, 0.2092], ["Cl", "18h", 0.1621, 0.8379, 0.9589]], "relaxed_in": "r²SCAN+U+rVV10 (U = 1.7 eV on Mn)", "starting_structure": "a guess, made by putting other elements into another crystal's structure, and relaxing or resizing it with learned potentials"}, "values": {"electron_mass_mₑ": 0.71, "electron_masses_by_direction_mₑ": {"in the ab plane": 0.62, "along c": 0.95}, "electron_density_of_states_mass_mₑ": 1.4, "effective_density_of_conduction_states_at_300_K_per_cm3": 4.4e+19, "distance_to_the_next_conduction_band_of_its_spin_eV": 0.12, "hole_mass_mₑ": 2.0, "hole_masses_by_direction_mₑ": {"in the ab plane": 1.4, "along c": 46}, "hole_density_of_states_mass_mₑ": 3.7, "effective_density_of_valence_states_at_300_K_per_cm3": 1.8e+20, "distance_to_the_next_valence_band_of_its_spin_eV": 0.15}, "ground_state": {"method": "r²SCAN+U+rVV10", "program": "dft", "energy_above_hull_meV_per_atom": 2, "magnetic_order": "antiferromagnetic", "kind_of_order_is_decided_in_this_method": false}, "notes_on_the_results": {"notes": ["The remaining notes are on the crystal's structure and ground state.", "The magnetic order is undecided, since the lowest states are too close to rank with confidence. The spins lie 7.3 Å or more apart and hardly couple, so they would be paramagnetic at all but the lowest temperatures.", "The gap depends on the order: in r²SCAN+U+rVV10 and on the same k-points, another state, with a net moment of 5.0 μB per formula unit, has a gap that is 0.18 eV narrower."]}, "run_times": {"this_property": ["r²SCAN+U+rVV10 single point with band energies, 9 runs (38 atoms, 64 k-points, spin-polarised): from 42 s (bands at 16 k-points) to 5.7 min (bands at 160 k-points) on 16 vCPUs, summing to 28 min.", "BoltzTraP2, band interpolation and Boltzmann transport (38 atoms, 10 bands, 411 irreducible k-points): 8 s on 4 vCPUs (Intel Xeon).", "Together these used 7.6 vCPU-hours."]}}